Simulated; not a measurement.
{"material": "Im-3m Na(110) on P6₃/mmc Pm(0001)", "family": "joints between two conductors", "design": {"substrate": "Pm", "film": "Na", "fit": 1}, "method": "One abrupt interface between two stoichiometric slabs in vacuum, at 0 K, with the film strained to the substrate. Indices are on the axes of each space group's standard setting. Each crystal was relaxed beforehand in r²SCAN+rVV10 in VASP. The learned potential PET-MAD ranked its faces and endings, and with D3 chose the arrangement, and but for magnetic metals and some other magnets set the film's thinning and inner displacements and each slab's far face, which DFT holds as they are. r²SCAN+rVV10 in our DFT code (PAW, 480 eV, dipole correction) relaxed up to 6 Å on each side of the interface, and the same atoms of each slab alone, for up to three pairs of endings. The values are those of the pair with the highest work of separation less the cost of its two cuts, which is the potential's less what the bare slabs gain in DFT.", "check_against_measurements": {"summary": "The works were compared with published values for 30 pairs. The 6 pairs of solid elements, whose values rest on estimated surface energies, were 0.27 J/m² off (root mean square), but the 24 of a metal on a carbide, nitride or boride, mostly measured as liquid drops and then raised by 28% (the median by which the solid metals' calculated surface energies exceed their liquids' measured surface tensions), were 1.3 J/m² too high on average, and their differences hardly beat predicting none (1.15 against 1.26 J/m²). The work functions of 41 faces, nearly all of elements, were 0.31 eV off, and 0.11 eV too low on average. Works between other compounds, and the distance, are unchecked. About a fifth of the library was added after this comparison: most of its magnets, ordered alloys and semimetals, every crystal of over 24 atoms, and those with Pr, Nd or a noble gas.", "properties": {"work of separation": {"bar": "missed, with an error in a change of 1.18 J/m², against a bar of 0.45 and 1.44 for predicting no change", "least_change_taken_as_resolved": "1.45 J/m²"}, "contact potential": {"bar": "missed, with an error in a change of 0.41 eV, against a bar of 0.30 and 0.82 for predicting no change", "least_change_taken_as_resolved": "0.45 eV"}}}, "warnings": ["The 4f electrons of Pm are held in the core, as for a trivalent atom, by pslibrary's PAW files with an added f projector that was set by agreement with VASP.", "Nothing tests how far the two crystals would react in time, or whether this interface could be grown. Other faces, endings or oxygen contents can give very different values."], "substrate": {"formula": "Pm", "space_group": "P6_3/mmc", "lattice_lengths_A": [3.66, 3.66, 11.747], "face": "(0001)", "cells_in_the_ending": 1, "outer_planes_before_relaxing": "Pm, Pm at 2.9 Å", "bare_work_function_eV": 3.36}, "film": {"formula": "Na", "space_group": "Im-3m", "lattice_lengths_A": [4.183, 4.183, 4.183], "face": "(110)", "cells_in_the_ending": 1, "outer_planes_before_relaxing": "Na, Na at 3.0 Å", "note": "The lattice lengths are the unstrained crystal's, and the bare levels the strained film's.", "bare_work_function_eV": 2.89}, "fit": "11 cells of Na(110) on 12 of Pm(0001), with [1-15] along [1-210], in 139.2 Å² and 92 atoms; the film is strained by +4.4% and −2.1% in the plane and −0.1% along its normal", "values": {"work_of_separation_J_per_m2": 0.99, "shortest_distance_across_A": 3.49, "contact_potential_eV": -0.47}, "standard_errors": {}, "definitions": {"work_of_separation_J_per_m2": "The energy to part the interface into two relaxed slabs, with the film still strained.", "shortest_distance_across_A": "The shortest distance between an atom of the substrate and one of the film.", "contact_potential_eV": "The film's work function less the substrate's, on the bare faces that join."}, "search": ["the learned potential PET-MAD, with D3's dispersion, relaxed 32 placings, and has a work of separation of 0.86 J/m² for this one", "Pm ends, before relaxing and in one cell of its face, in Pm, Pm at 2.9 Å", "the potential has no spin, and was given La in place of Pm"], "other_endings": [], "bonding": "shortest distance across 3.49 Å (Na–Pm, the film's atom first); contacts within 1.17 times their covalent radii and 0.7 Å of both atoms' shortest: Na–Pm 17.2 per nm² at 3.49–4.15 Å", "structure": {"cell_A": [[-5.491, -9.51, 0.0], [10.981, -6.34, 0.0], [0.0, 0.0, 34.56]], "symbols": "Pm Pm Pm Pm Pm Pm Pm Pm Pm Pm Pm Pm Pm Pm Pm Pm Pm Pm Pm Pm Pm Pm Pm Pm Pm Pm Pm Pm Pm Pm Pm Pm Pm Pm Pm Pm Pm Pm Pm Pm Pm Pm Pm Pm Pm Pm Pm Pm Na Na Na Na Na Na Na Na Na Na Na Na Na Na Na Na Na Na Na Na Na Na Na Na Na Na Na Na Na Na Na Na Na Na Na Na Na Na Na Na Na Na Na Na", "substrate_atoms": 48, "positions_from_the_learned_potential_A": [[-1.82, -7.4, 6.94], [-1.81, -9.52, 9.79], [0.03, -8.57, 12.93], [-1.86, -9.41, 15.65], [7.34, -10.57, 6.94], [-3.64, -6.35, 9.79], [-1.72, -5.44, 12.96], [7.3, -12.35, 15.63], [3.68, -10.57, 6.94], [3.68, -12.69, 9.79], [5.34, -11.64, 12.79], [3.68, -13.0, 15.64], [1.85, -7.4, 6.94], [1.85, -9.52, 9.79], [3.82, -8.06, 13.07], [1.96, -9.25, 15.72], [0.02, -4.23, 6.94], [0.02, -6.35, 9.79], [1.55, -5.19, 13.05], [0.1, -6.52, 15.86], [9.17, -7.4, 6.94], [-1.81, -3.18, 9.79], [0.16, -1.94, 13.07], [-1.6, -3.36, 15.87], [5.51, -7.4, 6.94], [5.51, -9.52, 9.79], [7.37, -8.81, 13.06], [5.12, -9.62, 15.72], [3.68, -4.23, 6.94], [3.68, -6.35, 9.79], [5.56, -5.13, 12.91], [3.66, -5.66, 15.83], [-3.65, -10.57, 6.94], [1.85, -3.18, 9.79], [3.78, -2.43, 13.04], [1.86, -2.93, 16.0], [5.51, -13.74, 6.94], [-5.47, -9.52, 9.79], [-3.84, -8.49, 13.04], [10.68, -6.27, 15.94], [1.85, -13.74, 6.94], [7.34, -6.35, 9.79], [8.98, -5.46, 12.94], [6.97, -6.74, 15.67], [0.02, -10.57, 6.94], [0.02, -12.69, 9.79], [2.09, -11.42, 13.0], [0.39, -12.55, 15.79], [-1.6, -4.02, 27.62], [-2.1, -6.04, 24.67], [-1.59, -4.06, 21.74], [-2.03, -6.17, 18.81], [1.89, -2.58, 27.62], [1.39, -4.6, 24.67], [1.83, -2.58, 21.75], [1.21, -4.78, 18.9], [6.88, -7.77, 27.62], [6.38, -9.79, 24.67], [6.91, -7.72, 21.67], [6.76, -9.76, 18.74], [10.38, -6.33, 27.62], [-1.1, -2.01, 24.67], [10.37, -6.19, 21.75], [9.89, -8.15, 18.97], [-2.6, -8.05, 27.62], [-3.1, -10.08, 24.67], [-2.61, -8.05, 21.77], [-3.33, -9.96, 18.89], [4.39, -5.17, 27.62], [3.89, -7.19, 24.67], [4.35, -5.24, 21.7], [3.91, -7.49, 18.73], [2.39, -13.24, 27.62], [7.38, -5.75, 24.67], [2.36, -13.16, 21.74], [7.41, -5.32, 18.74], [5.88, -11.8, 27.62], [5.39, -13.82, 24.67], [5.92, -11.74, 21.75], [5.5, -13.5, 18.78], [-0.1, -10.65, 27.62], [4.89, -3.16, 24.67], [-0.16, -10.7, 21.76], [4.43, -3.19, 18.89], [3.39, -9.21, 27.62], [2.89, -11.23, 24.67], [3.41, -9.26, 21.73], [2.91, -11.16, 18.7], [0.89, -6.61, 27.62], [0.39, -8.64, 24.67], [0.9, -6.74, 21.73], [0.21, -8.91, 18.81]], "relaxed_positions_A": [[-1.82, -7.4, 6.94], [-1.81, -9.52, 9.79], [0.03, -8.45, 12.79], [-1.77, -9.48, 15.67], [7.34, -10.57, 6.94], [-3.64, -6.35, 9.79], [-1.8, -5.32, 12.78], [7.28, -12.71, 15.63], [3.68, -10.57, 6.94], [3.68, -12.69, 9.79], [5.52, -11.65, 12.79], [3.64, -12.75, 15.6], [1.85, -7.4, 6.94], [1.85, -9.52, 9.79], [3.7, -8.42, 12.78], [1.88, -9.48, 15.59], [0.02, -4.23, 6.94], [0.02, -6.35, 9.79], [1.87, -5.26, 12.81], [0.03, -6.31, 15.63], [9.17, -7.4, 6.94], [-1.81, -3.18, 9.79], [0.0, -2.14, 12.84], [-1.87, -3.28, 15.67], [5.51, -7.4, 6.94], [5.51, -9.52, 9.79], [7.35, -8.5, 12.8], [5.4, -9.53, 15.62], [3.68, -4.23, 6.94], [3.68, -6.35, 9.79], [5.55, -5.3, 12.81], [3.66, -6.24, 15.64], [-3.65, -10.57, 6.94], [1.85, -3.18, 9.79], [3.72, -2.12, 12.83], [1.88, -3.07, 15.7], [5.51, -13.74, 6.94], [-5.47, -9.52, 9.79], [-3.64, -8.51, 12.82], [10.97, -6.33, 15.67], [1.85, -13.74, 6.94], [7.34, -6.35, 9.79], [9.18, -5.32, 12.79], [7.33, -6.47, 15.63], [0.02, -10.57, 6.94], [0.02, -12.69, 9.79], [1.88, -11.61, 12.77], [0.11, -12.66, 15.63], [-1.59, -4.01, 27.91], [-2.09, -6.03, 24.96], [-1.58, -4.03, 21.92], [-2.03, -6.14, 18.87], [1.9, -2.57, 27.91], [1.4, -4.59, 24.96], [1.84, -2.58, 21.93], [1.29, -4.81, 18.9], [6.89, -7.75, 27.91], [6.39, -9.77, 24.96], [6.92, -7.72, 21.91], [6.69, -9.84, 18.9], [10.38, -6.31, 27.91], [-1.1, -1.99, 24.96], [10.38, -6.24, 21.96], [9.89, -8.15, 18.91], [-2.59, -8.04, 27.91], [-3.09, -10.06, 24.96], [-2.6, -8.04, 21.96], [-3.31, -9.98, 18.92], [4.4, -5.16, 27.91], [3.9, -7.18, 24.96], [4.37, -5.19, 21.94], [4.0, -7.47, 18.92], [2.4, -13.23, 27.91], [7.39, -5.74, 24.96], [2.39, -13.16, 22.02], [7.34, -5.34, 18.94], [5.89, -11.79, 27.91], [5.39, -13.81, 24.96], [5.92, -11.78, 21.96], [5.39, -13.64, 18.87], [-0.1, -10.63, 27.91], [4.89, -3.15, 24.96], [-0.14, -10.65, 21.95], [4.48, -3.12, 18.94], [3.4, -9.19, 27.91], [2.9, -11.22, 24.96], [3.4, -9.24, 22.0], [2.86, -11.14, 18.84], [0.9, -6.6, 27.91], [0.4, -8.62, 24.96], [0.9, -6.68, 21.97], [0.31, -8.71, 18.87]], "largest_force_eV_per_A": 0.062}, "run_times": ["structure search with the learned potential PET-MAD and D3 (92 atoms): 86 s on 16 vCPUs (Intel Xeon).", "r²SCAN+rVV10 relaxation of a slab in our DFT code, 2 runs (48 to 92 atoms): 415 to 979 s each on 16 vCPUs (AMD EPYC).", "r²SCAN+rVV10 single point of a slab in our DFT code, 2 runs (48 to 92 atoms): 369 to 2,146 s each on 16 vCPUs (AMD EPYC).", "r²SCAN+rVV10 relaxation of a slab in our DFT code (44 atoms): 21 s on 16 vCPUs (AMD EPYC).", "r²SCAN+rVV10 single point of a slab in our DFT code (44 atoms): 41 s on 16 vCPUs (AMD EPYC)."]}